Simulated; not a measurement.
{"formula": "C8H14Br2N2O2", "space_group": "P2_1/c", "property": "refractive index and optical absorption", "method": {"name": "r²SCAN+rVV10 by independent particles, moved to HSE06's gap, without excitons, local fields, phonons or spin–orbit coupling", "program": "dft", "known_error": "In our tests on three crystals of molecules or rare-gas atoms the refractive index was 6 to 9% too high, partly because their relaxed cells are denser than the measured ones."}, "notes": ["Local fields, which are strong in a molecule or a molecular ion, would lower the index most along its bonds, and can halve the birefringence, though they hardly changed a carbonate's.", "The onsets rest on HSE06's gap, which is too narrow in such crystals, and leave out excitons, which lower a real edge and so take back much of that error, or reverse it. In our two tests, that gap lay 0.3 and 0.4 eV above the measured edge of absorption.", "Coordinates of k are in the reciprocal axes of the conventional cell.", "The remaining notes are on the crystal's structure and ground state.", "In a crystal of molecules, the gap in r²SCAN+rVV10 was typically 35 to 45% narrower than by G₀W₀ in our tests."], "structure": {"cell": {"a": 8.597, "b": 7.414, "c": 9.094, "beta": 107.98}, "sites": [["C", "4e", 0.0103, 0.0669, 0.0659], ["C", "4e", 0.0259, 0.761, 0.4898], ["C", "4e", 0.3168, 0.6834, 0.037], ["C", "4e", 0.4798, 0.656, 0.1588], ["H", "4e", 0.0077, 0.6484, 0.8913], ["H", "4e", 0.0571, 0.197, 0.4465], ["H", "4e", 0.0709, 0.5298, 0.3665], ["H", "4e", 0.1351, 0.0618, 0.1456], ["H", "4e", 0.2174, 0.7585, 0.7068], ["H", "4e", 0.4784, 0.6868, 0.2752], ["H", "4e", 0.475, 0.0201, 0.3491], ["O", "4e", 0.3014, 0.668, 0.8976], ["N", "4e", 0.1922, 0.7158, 0.0915], ["Br", "4e", 0.3549, 0.1864, 0.8822]], "relaxed_in": "r²SCAN+rVV10", "starting_structure": "a measured one from the Crystallography Open Database"}, "values": {"refractive_index_at_long_wavelengths": 1.66, "electronic_permittivity": 2.77, "refractive_index_at_589_nm": 1.69, "refractive_index_at_589_nm_by_polarisation": {"along b": 1.61, "at 37° from c": 1.65, "at 19° from a": 1.79}, "birefringence_at_long_wavelengths": 0.171, "birefringence_at_589_nm": 0.186, "abbe_number": 46, "onset_of_direct_absorption_at_1_per_μm_eV": 5.68, "onset_above_band_gap_eV": 0.12, "onset_of_direct_absorption_at_10_per_μm_eV": 5.79, "direct_absorption_at_589_nm_per_μm": 0, "efficiency_of_an_ideal_solar_cell_0.5_μm_thick_by_direct_absorption_percent": 0.0}, "ground_state": {"method": "r²SCAN+rVV10", "program": "dft", "energy_above_hull_meV_per_atom": 213, "magnetic_order": "none"}, "notes_on_the_results": {"notes": ["Every transition is moved up by 1.16 eV, which makes the least direct gap 5.61 eV, as in HSE06. The band gap in HSE06 is 5.57 eV, and without phonons nothing is absorbed between the two.", "The transition across r²SCAN+rVV10's least direct gap, at a point near k = (0.5, 0.25, 0), is forbidden or nearly so: its Kane energy 2|p|²/m is under 0.01 eV. The first transition at that point whose mean Kane energy is 1 eV or more lies 0.50 eV higher.", "Some polarisation reaches 1 per μm at 5.67 eV, and at 5.79 eV all of them do, a spread of 0.12 eV. The first polarisation lies at 22° from a and the last at 38° from c, 89° apart.", "Up to 13 eV, the mean ε₂, smoothed by 0.1 eV, has 5 peaks, of which the lowest in energy and the most prominent are 1.7 at 6.1 eV, 2.7 at 8.7 eV, 2.9 at 10.2 eV and 2.6 at 11.2 eV.", "The remaining notes are on the crystal's structure and ground state.", "Its volume ends 7% smaller than in the measured structure from which it began. The calculation leaves out thermal and zero-point expansion."]}, "run_times": {"this_property": ["HSE06 single point with band energies (56 atoms, 12 k-points, bands at 9 k-points): 32 s on 16 vCPUs (AMD EPYC).", "r²SCAN+rVV10 single point with independent-particle optics (56 atoms, 36 k-points, 18-point k-mesh for the optics, 216 bands, k·p interpolation between the k-points): 33 s on 16 vCPUs (AMD EPYC).", "r²SCAN+rVV10 single point with independent-particle optics (56 atoms, 36 k-points, 1 k-point for the optics, 85 empty bands): 24 s on 16 vCPUs (AMD EPYC).", "Together these used 24 vCPU-minutes."]}}